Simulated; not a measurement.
{"series": "the reactions of one N vacancy (at N65, a vacancy of N) in a stack of Al₂O₃ on Al₀.₂₅Ga₀.₇₅N(0001), by the reagent", "what_changes": "the reagent", "about": "These values are gathered from the members' own records, and the series may have further members that aren't given here. A pair of members is compared in the methods that have both. The methods disagree on it if two put it in opposite orders, each by more than any stated margin, and it's otherwise too close to tell if one is within that margin. Signs are counted likewise. A percentage is null where the mean size is within the margin. Agreement between methods doesn't show that they're right.", "quantities": [{"quantity": "the barrier from the start, in eV", "methods_and_checks": ["Plane-wave PAW DFT, with waves that fade out about a cutoff of 510 eV and end at 561, the one k-point (¼, ¼, ¼) and 0.01 eV of Gaussian smearing. A learned potential proposed each route, and r²SCAN and HSE06 each relaxed its ends and its elastic band, unless a member's note says otherwise. The other hybrids are single points on HSE06's path, and the other functionals on r²SCAN's. Each member has its own lowest route, so the partner atoms can differ, as well as what the series changes. A route has a start and an end. Each is this route's own local minimum, with the reactants or the products side by side, and their lowest form can lie well under it. Against 10 measured activation energies of H₂'s reaction with dangling bonds and of the H's loss, with zero-point terms, HSE06 was 0.35 eV off on average (16% of their size). That missed our marks, but beat predicting no change between like cases. The others' mean misses were: HISS 0.36 eV (17%), r²SCAN 0.39 eV (18%). At the Si and Ge of a channel, its barriers counted from H₂ in the gas were on average 0.33 eV too low (21%), and its energies to free an H atom 0.48 eV too high (18%). Some of the measured barriers count from H₂ dissolved in the oxide, which could move that first error by 0.1 eV (6%) either way. Those are all in Si, SiGe, SiC or SiO₂, and no other material's, passivant's or step's energy was checked. On Al₂O₃ on Al₀.₂₅Ga₀.₇₅N(0001): The disorder of so small a cell leaves a built-in field of about 0.6 V/nm in the film, in HSE06, which shifts its levels with depth. The Al₂O₃ has partly ordered, following the crystal, with its O in five planes, so it is no true glass, though its band edges are taken as the glass's."], "members": [{"member": "H that leaves", "note": "The step is H in the N vacancy → the vacancy + H on a nearby anion, in a cell of charge +2. In r²SCAN another route's end, with the products placed otherwise, lies 0.26 eV under this one's, so the barrier from there is that much higher.", "HSE06": 2.27, "HISS": 2.55, "r²SCAN": 2.24}, {"member": "H₂", "note": "The step is the N vacancy + H₂ → 2 H on its cations, in a cell of charge +1. In HSE06 and r²SCAN the start's H₂ is stretched, so it is bound to the site and not free. In HSE06 the start lies under 0.03 eV below the top, and so is hardly a minimum. In HSE06 the path passes a well of at least 0.20 eV, so it is more than one step, and only one of its tops was climbed. In r²SCAN the start reacted as it relaxed, so it was relaxed again with Al83–H286, Ga50–H287 and Ga76–H286 held apart, at about a learned potential's distance. It is no minimum, and energies that count from it depend on that distance. In r²SCAN the program warned that the band's barrier is doubtful. In r²SCAN no point of the path is higher than its start, which stands for the top.", "HSE06": 0.02, "HISS": 0.04, "r²SCAN": 0.0}], "agreement": {"margin": 0.05, "all methods": {"on_each_member's_sign": {"agree": 1, "disagree": 0, "too_close_to_tell": 1}, "on_each_pair's_order": {"agree": 1, "disagree": 0}}, "HISS against HSE06": {"on_each_member's_sign": {"agree": 1, "disagree": 0, "too_close_to_tell": 1}, "on_each_pair's_order": {"agree": 1, "disagree": 0}, "mean_difference": 0.15, "mean_absolute_difference_as_percent_of_the_mean_size": 13.1, "mean_absolute_difference_in_changes_between_members_as_percent_of_their_mean_size": 11.6}, "r²SCAN against HSE06": {"on_each_member's_sign": {"agree": 1, "disagree": 0, "too_close_to_tell": 1}, "on_each_pair's_order": {"agree": 1, "disagree": 0}, "mean_difference": -0.025, "mean_absolute_difference_as_percent_of_the_mean_size": 2.2, "mean_absolute_difference_in_changes_between_members_as_percent_of_their_mean_size": 0.4}}}, {"quantity": "the reverse barrier, in eV", "methods_and_checks": ["Plane-wave PAW DFT, with waves that fade out about a cutoff of 510 eV and end at 561, the one k-point (¼, ¼, ¼) and 0.01 eV of Gaussian smearing. A learned potential proposed each route, and r²SCAN and HSE06 each relaxed its ends and its elastic band, unless a member's note says otherwise. The other hybrids are single points on HSE06's path, and the other functionals on r²SCAN's. Each member has its own lowest route, so the partner atoms can differ, as well as what the series changes. A route has a start and an end. Each is this route's own local minimum, with the reactants or the products side by side, and their lowest form can lie well under it. Against 10 measured activation energies of H₂'s reaction with dangling bonds and of the H's loss, with zero-point terms, HSE06 was 0.35 eV off on average (16% of their size). That missed our marks, but beat predicting no change between like cases. The others' mean misses were: HISS 0.36 eV (17%), r²SCAN 0.39 eV (18%). At the Si and Ge of a channel, its barriers counted from H₂ in the gas were on average 0.33 eV too low (21%), and its energies to free an H atom 0.48 eV too high (18%). Some of the measured barriers count from H₂ dissolved in the oxide, which could move that first error by 0.1 eV (6%) either way. Those are all in Si, SiGe, SiC or SiO₂, and no other material's, passivant's or step's energy was checked. On Al₂O₃ on Al₀.₂₅Ga₀.₇₅N(0001): The disorder of so small a cell leaves a built-in field of about 0.6 V/nm in the film, in HSE06, which shifts its levels with depth. The Al₂O₃ has partly ordered, following the crystal, with its O in five planes, so it is no true glass, though its band edges are taken as the glass's."], "members": [{"member": "H that leaves", "note": "The step is H in the N vacancy → the vacancy + H on a nearby anion, in a cell of charge +2. In r²SCAN another route's end, with the products placed otherwise, lies 0.26 eV under this one's, so the barrier from there is that much higher.", "HSE06": 0.83, "HISS": 0.94, "r²SCAN": 0.72}, {"member": "H₂", "note": "The step is the N vacancy + H₂ → 2 H on its cations, in a cell of charge +1. In HSE06 and r²SCAN the start's H₂ is stretched, so it is bound to the site and not free. In HSE06 the start lies under 0.03 eV below the top, and so is hardly a minimum. In HSE06 the path passes a well of at least 0.20 eV, so it is more than one step, and only one of its tops was climbed. In r²SCAN the start reacted as it relaxed, so it was relaxed again with Al83–H286, Ga50–H287 and Ga76–H286 held apart, at about a learned potential's distance. It is no minimum, and energies that count from it depend on that distance. In r²SCAN the program warned that the band's barrier is doubtful. In r²SCAN no point of the path is higher than its start, which stands for the top.", "HSE06": 1.83, "HISS": 2.06, "r²SCAN": 1.85}], "agreement": {"margin": 0.05, "all methods": {"on_each_member's_sign": {"agree": 2, "disagree": 0}, "on_each_pair's_order": {"agree": 1, "disagree": 0}}, "HISS against HSE06": {"on_each_member's_sign": {"agree": 2, "disagree": 0}, "on_each_pair's_order": {"agree": 1, "disagree": 0}, "mean_difference": 0.17, "mean_absolute_difference_as_percent_of_the_mean_size": 12.8, "mean_absolute_difference_in_changes_between_members_as_percent_of_their_mean_size": 12.0}, "r²SCAN against HSE06": {"on_each_member's_sign": {"agree": 2, "disagree": 0}, "on_each_pair's_order": {"agree": 1, "disagree": 0}, "mean_difference": -0.045, "mean_absolute_difference_as_percent_of_the_mean_size": 4.9, "mean_absolute_difference_in_changes_between_members_as_percent_of_their_mean_size": 13.0}}}, {"quantity": "the reaction energy, in eV", "methods_and_checks": ["Plane-wave PAW DFT, with waves that fade out about a cutoff of 510 eV and end at 561, the one k-point (¼, ¼, ¼) and 0.01 eV of Gaussian smearing. A learned potential proposed each route, and r²SCAN and HSE06 each relaxed its ends and its elastic band, unless a member's note says otherwise. The other hybrids are single points on HSE06's path, and the other functionals on r²SCAN's. Each member has its own lowest route, so the partner atoms can differ, as well as what the series changes. A route has a start and an end. Each is this route's own local minimum, with the reactants or the products side by side, and their lowest form can lie well under it. Against 10 measured activation energies of H₂'s reaction with dangling bonds and of the H's loss, with zero-point terms, HSE06 was 0.35 eV off on average (16% of their size). That missed our marks, but beat predicting no change between like cases. The others' mean misses were: HISS 0.36 eV (17%), r²SCAN 0.39 eV (18%). At the Si and Ge of a channel, its barriers counted from H₂ in the gas were on average 0.33 eV too low (21%), and its energies to free an H atom 0.48 eV too high (18%). Some of the measured barriers count from H₂ dissolved in the oxide, which could move that first error by 0.1 eV (6%) either way. Those are all in Si, SiGe, SiC or SiO₂, and no other material's, passivant's or step's energy was checked. On Al₂O₃ on Al₀.₂₅Ga₀.₇₅N(0001): The disorder of so small a cell leaves a built-in field of about 0.6 V/nm in the film, in HSE06, which shifts its levels with depth. The Al₂O₃ has partly ordered, following the crystal, with its O in five planes, so it is no true glass, though its band edges are taken as the glass's."], "members": [{"member": "H that leaves", "note": "The step is H in the N vacancy → the vacancy + H on a nearby anion, in a cell of charge +2. In r²SCAN another route's end, with the products placed otherwise, lies 0.26 eV under this one's, so the barrier from there is that much higher.", "HSE06": 1.44, "HISS": 1.61, "r²SCAN": 1.52}, {"member": "H₂", "note": "The step is the N vacancy + H₂ → 2 H on its cations, in a cell of charge +1. In HSE06 and r²SCAN the start's H₂ is stretched, so it is bound to the site and not free. In HSE06 the start lies under 0.03 eV below the top, and so is hardly a minimum. In HSE06 the path passes a well of at least 0.20 eV, so it is more than one step, and only one of its tops was climbed. In r²SCAN the start reacted as it relaxed, so it was relaxed again with Al83–H286, Ga50–H287 and Ga76–H286 held apart, at about a learned potential's distance. It is no minimum, and energies that count from it depend on that distance. In r²SCAN the program warned that the band's barrier is doubtful. In r²SCAN no point of the path is higher than its start, which stands for the top.", "HSE06": -1.81, "HISS": -2.02, "r²SCAN": -1.85}], "agreement": {"margin": 0.05, "all methods": {"on_each_member's_sign": {"agree": 2, "disagree": 0}, "on_each_pair's_order": {"agree": 1, "disagree": 0}}, "HISS against HSE06": {"on_each_member's_sign": {"agree": 2, "disagree": 0}, "on_each_pair's_order": {"agree": 1, "disagree": 0}, "mean_difference": -0.02, "mean_absolute_difference_as_percent_of_the_mean_size": 11.7, "mean_absolute_difference_in_changes_between_members_as_percent_of_their_mean_size": 11.7}, "r²SCAN against HSE06": {"on_each_member's_sign": {"agree": 2, "disagree": 0}, "on_each_pair's_order": {"agree": 1, "disagree": 0}, "mean_difference": 0.02, "mean_absolute_difference_as_percent_of_the_mean_size": 3.7, "mean_absolute_difference_in_changes_between_members_as_percent_of_their_mean_size": 3.7}}}]}